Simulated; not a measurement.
{"property": "capture of carriers at a defect's level", "host": "4H-SiC", "formula": "SiC", "space_group": "P6_3mc", "defect": "C on a site of Si next to an interstitial N", "symbol": "C_Si–N_i", "level": "(+3/+2)", "lies_on": "the hexagonal site of Si", "series": ["Capture at the levels of C_Si–N_i in 4H-SiC", "Capture at the (+3/+2) level of C_Si in 4H-SiC, alone and with a neighbouring defect", "Capture at the (+3/+2) level of N_i in 4H-SiC, alone and with a neighbouring defect"], "method": "Every value is calculated by DFT, and not measured, in our plane-wave PAW DFT code. Each is under its method's name: the screened hybrid HSE06; DD-r²SCAN, which is r²SCAN with a share of 1/ε∞ = 0.151 of unscreened exact exchange; the middle-range hybrid HISS; or plain r²SCAN, whose gap is too narrow. The cell has 160 sites, on r²SCAN's lattice, with a shifted 2×2×2 k-mesh and smooth cutoffs centred on 480 eV (HSE06 and HISS) and 510 eV (DD-r²SCAN and r²SCAN). Each charge's start came from a search of many sites, shapes and spins in r²SCAN and HSE06, on an earlier build. HSE06 relaxed those starts. To find two states that a downhill path joins, one charge's structure is then given the other charge and relaxed. Each method relaxed both states at those spins, and followed each along the line through the minima, with closed shells kept unpolarised. Lower electronic states were searched for at both minima's structures, and not at the other points. The points take a looser SCF tolerance than the default, which moved a test's energy by under 0.2 meV. Where the carrier leaves its orbital on the defect, the difference of the two curves is extended as a straight line. Levels have Kumagai and Oba's correction (Phys. Rev. B 89, 195205), and count from that method's own band edges. The ions beyond the cell are added, as a second vibration that a point charge displaces, to the relaxation energies, Huang–Rhys factors, light, barriers and cross-sections. Cross-sections follow Alkauskas, Yan and Van de Walle (Phys. Rev. B 90, 075202), on each method's anharmonic curves. All take HSE06's electron–phonon coupling with the bands within 26 meV of the edge, uncorrected for the cell's charge, and a point charge's Sommerfeld factor at HSE06's harmonic mean mass. That analysis is by our own code. There is no spin–orbit coupling, dispersion term, vibrational entropy or narrowing of the gap by vibrations.", "lab_check": {"result": "This kind missed most of the marks that were set before it was compared with measurements. Only its levels passed. The figures are HSE06's, mostly for Si, Ge and GaN, and no gate oxide or silicon nitride was checked.", "levels": "Passed in HSE06 and DD-r²SCAN, and missed in the other two. 55 of 57 were found, and missed by 0.13 eV on average (10% of the gap), and by up to 0.67. DD-r²SCAN's missed by 0.13, HISS's by 0.18 and r²SCAN's by 0.28. Differences within a host missed by 0.14 eV, which is 90% of their mean size, though those over 0.2 eV had the right sign in 93% of pairs. The only three in oxides (Ga₂O₃ and ZnO) were all about 0.4 eV too shallow (34 to 71% of their depth). HSE06's gaps of GaN and AlN are 8% too narrow, and the other hybrids' 5 to 16% too wide. Oxides' gaps may be further off.", "relaxation_energies": "Missed. 20 were too large by 0.17 eV on average (53% of the measured mean), as an offset and not a factor, and the other hybrids' were larger still. In GaN about 0.07 eV of that comes from how the measured ones are defined. Changes within a host were good to 28%, and those over 0.1 eV had the right sign in 96% of pairs. Ten phonon energies were 37% too low, largely as they leave out the ions beyond the cell.", "light": "Missed. All 16 energies were too low, by 0.45 eV on average (17%; DD-r²SCAN's missed by 12% and HISS's by 11%) and by up to 1.3 in ZnO, though changes over 0.2 eV within a host all had the right sign. Ten widths in GaN were within 11% on average, but their order was unreliable.", "cross_sections": "Missed badly. 30 of 44 got a value. The 16 that release under three times their relaxation energy were off by a median factor of 10, and by up to 10⁵. The other 14 were off by a median factor of about 6,000, and by up to 10¹⁰ or more, nearly all too low, as were all 7 at attractive centres.", "barriers": "Missed. The cross-sections' own had a value for only 11, which missed by 0.02 eV on average, or as much as their size. Of the 16 classical barriers on the curves, 8 were under 0.1 eV, and the rest were 0.12 to 2.3 eV. So a high barrier or a small cross-section here doesn't show that the real capture is slow."}, "known_error": "A random sample, of 69 levels of 25 defects, was repeated in HSE06 in a cell about twice as large, at one k-point. In gaps over 2 eV the levels moved by 0.3% of the gap on average, the relaxation energies by 1.5% of their mean and the barriers by 5% of theirs. In narrower gaps those were 1.3%, 7% and 27%, the last mostly in a few cases. Cross-sections typically moved under twofold, but at worst by over 10⁵ (in Ge). By the later, fuller set of those repeats, about one in nine distances between the minima, and one in seven Huang–Rhys factors, moved by 10% or more. Searching 26 crossings in all coordinates changed their barriers by about 20% of their mean, and lowered 5 by over 0.1 eV. In a small cell, VASP's HSE06 repeated 172 sums of the two relaxation energies to 0.3% of their mean in the wider gaps, and to 0.5% in the narrower. In one more it ended in another electronic state, and was 55% higher. A barrier that rests on an extended curve is rough. Searching 61 defects again, with three times the random moves, found a lower state at 7 of their 183 stable charges (4%).", "definitions": "Q is the mass-weighted distance along the straight line from the higher charge's minimum (x = 0) to the lower's (x = 1). A charge's relaxation energy is its energy at the other's structure above its own minimum. Its phonon energy is from the cell's curvature along Q about that minimum, and its Huang–Rhys factor counts the phonons in its relaxation. A barrier on the curves is the least classical energy at which the two states meet, with the carrier at its band's edge. Tunnelling or a crossing off the line can make a real activation energy far lower, and a repulsive centre's field adds to it. Marcus's is (released − λ)²/4λ, for the mean relaxation energy λ, where the two are within twofold. A capture is inverted if it releases more than the final charge's relaxation energy. Light's energies are vertical ones, between the level and that band's edge. They're given where they lie in the gap and both charges keep the carrier on the defect, and don't show that it glows. A width is at half height, for a Gaussian. It takes one vibration along the line for all those in the cell, and so is narrower than they would give wherever soft and stiff ones both take part. A cross-section is for direct capture by many phonons alone, into one final structure, and is the coefficient over √(3kT/m), with the density-of-states mass. It leaves out capture through excited or hydrogen-like states, other vibrations, Auger capture and light, so a real one can be far larger. The carrier is taken to be in its band, though many oxides trap holes by themselves. A host's atom between the sites, with an empty site beside it, has sometimes just swung aside by about 1 Å, with its bonds whole. A small v is a vacancy.", "notes_with_values_in_HSE06_unless_they_name_another_method": ["Some of these results are doubtful; see the notes after them."], "band_gap_eV": {"HSE06": 3.14, "DD-r²SCAN": 3.5, "HISS": 3.68, "r²SCAN": 2.61}, "level_above_valence_band_eV": {"HSE06": 0.33, "DD-r²SCAN": 0.37, "HISS": 0.47, "r²SCAN": -0.04}, "distance_between_the_minima_u½Å": {"HSE06": 0.87, "DD-r²SCAN": 0.9, "HISS": 0.97, "r²SCAN": 0.85}, "longest_move_of_an_atom_Å": {"HSE06": 0.11, "DD-r²SCAN": 0.12, "HISS": 0.13, "r²SCAN": 0.11}, "part_of_each_relaxation_energy_from_ions_beyond_the_cell_eV": 0.09, "states": [{"charge": 3, "net_spin_μB": 0, "structure_in_HSE06": "One C lies 0.68 Å from a 4-fold site of Si, with 3 C at 1.41 to 1.46 Å. One C lies 0.73 Å from a 4-fold site of Si, with 2 C at 1.41 to 1.43 Å and 1 N at 1.42 Å. One N lies 0.30 Å from a 4-fold site of C, with 1 C at 1.42 Å and 2 Si at 1.91 to 1.92 Å.", "relaxation_energy_eV": {"HSE06": 0.51, "DD-r²SCAN": 0.53, "HISS": 0.58, "r²SCAN": 0.47}, "phonon_energy_meV": {"HSE06": 69, "DD-r²SCAN": 69, "HISS": 68, "r²SCAN": 68}, "Huang_Rhys_factor": {"HSE06": 6.8, "DD-r²SCAN": 7.1, "HISS": 8.0, "r²SCAN": 6.2}}, {"charge": 2, "net_spin_μB": 1, "structure_in_HSE06": "One C lies 0.65 Å from a 4-fold site of Si, with 3 C at 1.41 to 1.47 Å. One C lies 0.76 Å from a 4-fold site of Si, with 2 C at 1.41 to 1.51 Å and 1 N at 1.48 Å. One N lies on a 4-fold site of C, with 1 C at 1.48 Å and 3 Si at 1.86 to 2.11 Å.", "relaxation_energy_eV": {"HSE06": 0.51, "DD-r²SCAN": 0.53, "HISS": 0.58, "r²SCAN": 0.47}, "phonon_energy_meV": {"HSE06": 68, "DD-r²SCAN": 67, "HISS": 66, "r²SCAN": 67}, "Huang_Rhys_factor": {"HSE06": 6.9, "DD-r²SCAN": 7.3, "HISS": 8.2, "r²SCAN": 6.5}}], "electron_capture": {"reaction": "C_Si–N_i(+3) + e⁻ → C_Si–N_i(+2)", "centre": "attractive", "energy_released_eV": {"HSE06": 2.81, "DD-r²SCAN": 3.13, "HISS": 3.21, "r²SCAN": 2.64}, "barrier_rests_on_an_extended_curve_in": "HSE06, DD-r²SCAN, HISS and r²SCAN", "barrier_on_the_curves_eV": {"HSE06": "over 2.5", "DD-r²SCAN": "over 2.5", "HISS": "over 2.5", "r²SCAN": "over 2.5"}, "Marcus's_barrier_eV": {"HSE06": "over 2.5", "DD-r²SCAN": "over 2.5", "HISS": "over 2.5", "r²SCAN": "over 2.5"}, "emitted_light_eV": {"HSE06": 2.3, "DD-r²SCAN": 2.6, "HISS": 2.63, "r²SCAN": 2.17}, "its_width_at_0_K_eV": {"HSE06": 0.46, "DD-r²SCAN": 0.47, "HISS": 0.49, "r²SCAN": 0.45}, "doubts_on_the_cross_section": "In HSE06 the capture releases over three times its relaxation energy, where one vibration gives far too little, and other routes usually take over. An attractive centre often captures much faster through its hydrogen-like states.", "direct_multiphonon_cross_section_at_300_K_cm²": {"HSE06": "under 1e-24", "DD-r²SCAN": "under 1e-24", "HISS": "under 1e-24", "r²SCAN": "under 1e-24"}, "in_HSE06": {"coupling_eV_per_u½Å": 0.035, "coupling_taken_at": "C_Si–N_i(+2)", "Sommerfeld_factor_at_300_K": 28.0}}, "hole_capture": {"reaction": "C_Si–N_i(+2) + h⁺ → C_Si–N_i(+3)", "centre": "repulsive", "energy_released_eV": {"HSE06": 0.33, "DD-r²SCAN": 0.37, "HISS": 0.47, "r²SCAN": -0.04}, "barrier_on_the_curves_eV": {"HSE06": 0.02, "DD-r²SCAN": 0.01, "HISS": 0.01, "r²SCAN": 0.14}, "Marcus's_barrier_eV": {"HSE06": 0.02, "DD-r²SCAN": 0.01, "HISS": 0.01, "r²SCAN": 0.14}, "absorbed_light_that_frees_the_carrier_eV": {"HSE06": 0.84, "DD-r²SCAN": 0.9, "HISS": 1.05, "r²SCAN": 0.44}, "doubts_on_the_cross_section": "A point charge overstates the repulsion of so heavy or weakly screened a carrier.", "direct_multiphonon_cross_section_at_300_K_cm²": {"HSE06": 6.5e-21, "DD-r²SCAN": 7.4e-21, "HISS": 1.1e-20, "r²SCAN": 5.1e-23}, "its_range_among_the_hybrids_in_decades": 0.2, "in_HSE06": {"coupling_eV_per_u½Å": 0.014, "coupling_taken_at": "C_Si–N_i(+3)", "Sommerfeld_factor_at_300_K": 2.2e-05, "coefficient_at_300_K_cm³_per_s": 5.9e-14, "cross_section_cm²": {"150 K": 2.6e-22, "450 K": 2.7e-20}, "its_activation_energy_near_300_K_eV": 0.1}}, "agreement_between_methods": {"the_level_lies": {"in the gap's lower half": "HSE06, DD-r²SCAN and HISS", "outside the gap": "r²SCAN"}, "the_lower_barrier_on_the_curves_is": {"the hole's": "HSE06, DD-r²SCAN, HISS and r²SCAN"}, "the_electron's_capture_is": {"inverted": "HSE06, DD-r²SCAN, HISS and r²SCAN"}, "the_hole's_capture_is": {"not inverted": "HSE06, DD-r²SCAN, HISS and r²SCAN"}, "range_of_λ_among_the_hybrids_as_percent_of_its_mean": 14}, "atoms_in_HSE06": {"orbital_that_takes_the_carrier": "By Löwdin's projections at x = 0.5 and one k-point, which can make like atoms differ, it has 53% on C2 (mostly p) and 7% on C3 (mostly p), and 3% on the half of the atoms that is furthest from the defect.", "bonds_and_near_distances_that_change_most_Å_from_+3_to_+2": ["Si3–N1 2.258 → 2.110", "C3–C2 1.429 → 1.511", "C2–N1 1.416 → 1.478", "Si4–C3 1.943 → 1.881", "Si5–C3 1.948 → 1.887", "Si2–N1 1.924 → 1.875"], "columns": "atom | place at x = 0, in Å from the defect's middle | move to x = 1, in Å | moments at x = 0 and 1, in μB | Bader charges likewise", "nearest_atoms": ["N1 | -0.15 1.09 -0.49 | 0.04 0.11 -0.01 | 0.00 0.06 | -1.78 -1.89", "C1 | 0.57 -0.83 0.66 | -0.01 0.01 -0.02 | 0.00 0.04 | -0.01 -0.01", "C2 | -0.42 -0.26 -0.17 | -0.01 0.05 0.00 | 0.00 0.48 | 0.36 0.19", "C3 | -1.43 -1.23 -0.45 | -0.05 -0.02 -0.01 | 0.00 0.06 | -1.65 -1.91", "C4 | 0.29 -0.68 2.07 | 0.01 -0.01 0.00 | 0.00 0.03 | -1.75 -1.81", "C5 | 1.60 -1.44 -0.18 | 0.01 -0.01 0.01 | 0.00 0.03 | -1.78 -1.86", "Si1 | -1.57 2.15 0.25 | 0.03 0.00 -0.01 | 0.00 0.03 | 2.89 2.91", "Si2 | 0.03 1.23 -2.40 | 0.01 0.01 0.03 | 0.00 0.03 | 2.91 2.92", "Si3 | 1.71 2.11 0.29 | -0.06 -0.02 -0.03 | 0.00 0.01 | 2.77 2.81", "Si4 | -3.09 -0.48 0.24 | 0.03 -0.03 0.00 | 0.00 0.04 | 2.85 2.86", "Si5 | -1.49 -1.41 -2.39 | 0.01 -0.01 0.05 | 0.00 0.04 | 2.87 2.88"]}, "curves_in_HSE06": {"columns": "x | Q in u½Å | the cell's energy in eV above its own minimum, of C_Si–N_i(+3) | of C_Si–N_i(+2). Brackets mark a point that the curve leaves out, as one charge's electrons are changing their state there or before it, and a dash one that wasn't obtained.", "points": ["-2.29 | -2.00 | 2.618 | –", "-1.72 | -1.50 | 1.414 | –", "-1.15 | -1.00 | 0.612 | –", "-0.57 | -0.50 | 0.147 | (0.779)", "0.00 | 0.00 | 0.000 | 0.420", "0.25 | 0.22 | 0.027 | 0.236", "0.50 | 0.44 | 0.107 | 0.105", "0.75 | 0.66 | 0.238 | 0.026", "1.00 | 0.87 | 0.419 | 0.000", "1.58 | 1.38 | 1.019 | 0.141", "2.19 | 1.92 | 1.920 | 0.603", "2.81 | 2.46 | 3.070 | 1.407", "3.44 | 3.01 | (4.434) | 2.611"]}, "repeats": {"HSE06_in_96_sites_at_one_k_point": {"level_above_valence_band_eV": 0.29, "distance_u½Å": 0.84, "relaxation_energies_eV": [0.5, 0.5], "barriers_eV": {"electron": "over 2.5", "hole": 0.02}, "sum_of_that_cell's_own_two_relaxation_energies_at_those_structures_eV": {"HSE06 in our DFT code": 0.784, "HSE06 in VASP 6.6.1, at 600 eV": 0.78, "the RPA on HSE06's orbitals, in our DFT code, for which one k-point is rough, above all in a narrow gap": 0.775}}, "HSE06_in_320_sites_at_one_k_point": {"level_above_valence_band_eV": 0.34, "distance_u½Å": 0.91, "relaxation_energies_eV": [0.5, 0.51], "barriers_eV": {"electron": "over 2.5", "hole": 0.01}, "cross_sections_at_300_K_cm²": {"electron": "under 1e-24", "hole": 4e-21}}}, "host_crystal": {"primitive_cell_Å": ["3.0779 0.0000 0.0000", "-1.5390 2.6655 0.0000", "0.0000 0.0000 10.0772"], "supercell_matrix": [[0, 4, 0], [2, -1, -1], [-5, -2, 0]], "nearest_image_Å": 12.3, "means_over_directions_in_r²SCAN": {"optical_permittivity": 6.64, "static_permittivity": 10.0, "mean_longitudinal_optical_phonon_meV": 121}, "masses_of_one_band_and_valley_in_HSE06": {"electron": {"density_of_states": 0.35, "harmonic_mean": 0.34}, "hole": {"density_of_states": 1.6, "harmonic_mean": 0.68}}}, "notes_on_the_results": {"notes_with_values_in_HSE06_unless_they_name_another_method": ["This C_Si–N_i(+3) lies 0.04 eV above the lowest that was found at that charge. The level between the two charges' lowest states is at 0.37 eV from the valence band's edge.", "The search for starts, in HSE06 or r²SCAN, met a state a little under its own lowest C_Si–N_i(+2), at this charge or another, in which the host had rearranged further or another defect had formed. That state wasn't taken as a start.", "In r²SCAN the level lies outside the gap, so one of the two charges would give up its carrier to a band."]}, "run_times": ["HSE06 relaxation and search for lower electronic states in our DFT code, 3 runs (161 atoms): 24 to 38 s each on one H100.", "HSE06 in our DFT code: both charges' relaxations, the points of both curves, and the searches for lower electronic states, 3 runs (97 to 321 atoms): 69 to 292 s each on one H100.", "HSE06 relaxation of the perfect supercell, and band edges in the primitive cell, in our DFT code (160 atoms): 14 s on one H200.", "HSE06 electron–phonon couplings with the band edges in our DFT code, 2 runs (161 to 321 atoms): 141 to 276 s each on one H100.", "DD-r²SCAN in our DFT code: both charges' relaxations, the points of both curves, and the searches for lower electronic states (161 atoms): 264 s on one H100.", "DD-r²SCAN relaxation of the perfect supercell, and band edges in the primitive cell, in our DFT code (160 atoms): 15 s on one H200.", "HISS in our DFT code: both charges' relaxations, the points of both curves, and the searches for lower electronic states (161 atoms): 233 s on one H100.", "HISS relaxation of the perfect supercell, and band edges in the primitive cell, in our DFT code (160 atoms): 38 s on one H200.", "r²SCAN in our DFT code: both charges' relaxations, the points of both curves, and the searches for lower electronic states (161 atoms): 1,352 s on 32 vCPUs (AMD EPYC 9755).", "r²SCAN relaxation of the perfect supercell, and band edges in the primitive cell, in our DFT code (160 atoms): 17 s on 32 vCPUs (AMD EPYC).", "HSE06 relaxation of the perfect supercell, and band edges in the primitive cell, in our DFT code, 2 runs (96 to 320 atoms): 11 to 15 s each on one H100.", "two points in the RPA on HSE06's orbitals in our DFT code, in the small cell, 2 runs (97 atoms): 147 to 224 s each on one H100."]}